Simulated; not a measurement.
{"formula": "BaGe7N10", "space_group": "Pc", "property": "Bader charges", "method": {"name": "r²SCAN, with Bader's analysis of the density", "program": "our DFT code", "known_error": "In our tests on over 100 crystals, our DFT code's and VASP's mean charges of an element differed by 0.01 e in the median, and by about 0.3 e at most, in perchlorates, where our DFT code's match a calculation with all the electrons."}, "notes": ["Sites are numbered by element in the order of the structure's list, and are given only where an element's atoms differ by 0.05 e or more.", "A Bader charge is not an oxidation state: in a salt it's usually smaller, and in an alloy it also counts how the atoms share the space.", "Our own script averages the atoms' charges, and gives any maximum of the density on a bond between two like atoms of a non-metal or metalloid to those atoms.", "The remaining notes are on the crystal's structure and ground state.", "The gap in r²SCAN is typically 20 to 30% too narrow, by our tests."], "values": {"mean_charges_e": {"Ba": 1.62, "Ge": 2.15, "N": -1.66}, "charges_of_unlike_sites_e": {"Ge1": 2.14, "Ge2": 2.17, "Ge3": 2.1, "Ge4": 2.18, "Ge5": 2.11, "Ge6": 2.17, "Ge7": 2.15}, "mean_basin_volumes_Å3": {"Ba": 28.2, "Ge": 8.8, "N": 16.0}}, "structure": {"cell": {"a": 7.249, "b": 7.067, "c": 10.167, "beta": 106.08}, "sites": [["Ba", "2a", 0.0003, 0.0757, 0], ["Ge", "2a", 0.1081, 0.3751, 0.3584], ["Ge", "2a", 0.2908, 0.362, 0.6745], ["Ge", "2a", 0.4154, 0.031, 0.3413], ["Ge", "2a", 0.4735, 0.37, 0.9805], ["Ge", "2a", 0.609, 0.0294, 0.6525], ["Ge", "2a", 0.6627, 0.3805, 0.2844], ["Ge", "2a", 0.849, 0.3922, 0.5951], ["N", "2a", 0.07, 0.3876, 0.5349], ["N", "2a", 0.1936, 0.1448, 0.332], ["N", "2a", 0.25, 0.4097, 0.844], ["N", "2a", 0.3866, 0.1245, 0.6882], ["N", "2a", 0.4596, 0.4621, 0.145], ["N", "2a", 0.5186, 0.1159, 0.9954], ["N", "2a", 0.6434, 0.1266, 0.3077], ["N", "2a", 0.6751, 0.498, 0.9444], ["N", "2a", 0.821, 0.158, 0.6555], ["N", "2a", 0.8787, 0.4156, 0.2258]], "relaxed_in": "r²SCAN", "starting_structure": "a calculated one from the Materials Project"}, "ground_state": {"method": "r²SCAN", "program": "our DFT code", "energy_above_hull_meV_per_atom": 29, "magnetic_order": "none"}, "run_times": {"this_property": ["Our DFT code, r²SCAN single point with Bader charges (36 atoms, 80 k-points): 47 s on 16 vCPUs (AMD EPYC)."]}}